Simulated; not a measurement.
{"material": "amorphous C₅₁H₄₉ at 1.513 g/cm³", "family": "covalent amorphous films", "design": {"base": "C", "second": "H", "second_percent": 49, "third": null, "third_percent": 0, "fourth": null, "fourth_percent": 0, "packing": 67}, "nominal_atomic_percent": {"C": 51.0, "H": 49.0}, "method": "One cell of this glass, which learned potentials quenched from the melt and DFT then relaxed. One cell's values scatter about the glass's. Springs hindered gas molecules from forming while it was hot, and where there is Si they also hinder any O from bonding to C or H. The density is an input. So fast a quench leaves far more dangling bonds than a real film has, and the composition may really crystallise or unmix. VASP then calculated the cells in r²SCAN+rVV10 at one k-point, without spin. A cell counts as relaxed if no force is over 0.15 eV/Å. A learned potential proposes how the ions follow a strain or a field, and directions in which it slides are pinned. That can leave one cell's modulus a fifth too high. The moduli are Voigt's averages, an upper bound. Neighbours are counted within 0.4 Å of the sum of their covalent radii but not across four-membered rings, and their means are over the atoms other than hydrogen. The mean bond length averages each kind of bond's median, and leaves out bonds to hydrogen. The formation energy is from the elements' crystals and molecules, whose runs had their own cutoff and k-meshes, with no correction. The electrons' responses are plain r²SCAN's. The spectrum is of independent electrons on a finer mesh, with the empty bands raised by HSE06's shift. The index is at 633 nm, from ε∞ in a finite field, with that spectrum's dispersion. A defect's absorption can pull a cell's index below √ε∞.", "check_against_measurements": {"summary": "Against measurements on deposited films, at their measured densities, this method's mean error, and its root-mean-square error in a change, were: Young's modulus 15% high and 31% (9 cases, and 4 with no value); index 31% high and 76% (10 cases, and 7 with no value); dielectric constant κ 4% low and 23% (13 cases, and 1 with no value). Over amorphous materials of all sorts, they were 1% high and 2% for 50 bond lengths, and 1% high and 13% for 53 coordination numbers. The index did no better than predicting no change. No formation energy or thermal conductivity was compared.", "properties": {"Young's modulus": {"bar": "missed, with an error in a change of 31%, against a bar of 22% and 143% for predicting no change", "least_change_taken_as_resolved": "37%"}, "dielectric constant κ": {"bar": "missed, with an error in a change of 23%, against a bar of 15% and 40% for predicting no change", "least_change_taken_as_resolved": "27%"}, "mean bond length": {"bar": "missed, with an error in a change of 2.7% among films, against a bar of 2% and 22% for predicting no change", "least_change_taken_as_resolved": "4%"}, "mean coordination number": {"bar": "missed, with an error in a change of 13% (15% among films), against a bar of 10% and 69% for predicting no change", "least_change_taken_as_resolved": "17%"}}, "failed": {"refractive index": "an error in a change of 76%, against a bar of 3.5% and 18% for predicting no change"}}, "atoms_in_the_cell": {"C": 77, "H": 74}, "density_g_per_cm3": 1.513, "youngs_modulus_gpa": 42.91, "mean_coordination": 3.403, "mean_bond_length_angstrom": 1.48, "formation_energy_ev_per_atom": 0.08, "pressure_gpa": 3.255, "bulk_modulus_gpa": 43.761, "shear_modulus_gpa": 16.052, "hse06_gap_between_levels_at_gamma_ev": 0.664, "failures": ["It gave no response to a field. Its ε∞ was very uneven or far too large, as a level in the gap can make it, and is left out."], "structure_from_the_learned_potential": {"cubic_cell_side_angstrom": 10.313, "positions_angstrom": {"C": [[5.858, 9.213, 5.983], [7.57, 3.702, 5.848], [1.773, 6.557, 0.808], [4.873, 0.426, 9.364], [2.74, 7.027, 10.244], [3.482, 1.163, 7.407], [5.082, 9.271, 1.527], [0.083, 3.026, 1.217], [8.667, 9.337, 2.978], [4.097, 3.272, 1.579], [2.746, 7.076, 7.77], [6.344, 2.146, 0.103], [1.391, 0.569, 6.668], [1.807, 3.857, 9.354], [1.815, 2.411, 9.783], [7.439, 8.38, 7.662], [1.859, 1.136, 4.27], [0.224, 10.197, 1.788], [6.921, 9.446, 6.903], [5.975, 0.858, 2.592], [3.654, 6.313, 4.941], [6.087, 10.062, 3.596], [2.363, 0.274, 7.547], [0.945, 8.171, 9.014], [9.002, 5.903, 5.796], [2.242, 7.437, 8.976], [3.919, 9.901, 4.615], [5.558, 0.306, 1.409], [9.352, 3.871, 4.339], [2.914, 7.844, 3.248], [9.015, 1.912, 8.417], [8.819, 5.245, 4.432], [5.316, 8.845, 2.945], [3.223, 0.665, 3.779], [4.105, 8.531, 3.894], [7.394, 9.163, 3.663], [5.074, 3.331, 2.699], [5.608, 1.012, 0.149], [6.277, 2.349, 2.63], [2.265, 6.985, 4.357], [6.551, 7.898, 3.203], [4.558, 1.249, 8.223], [7.52, 7.535, 1.005], [8.722, 3.026, 5.159], [1.498, 5.757, 3.93], [4.466, 7.549, 4.954], [1.795, 1.659, 5.726], [5.268, 7.954, 5.979], [2.53, 4.79, 3.515], [8.445, 0.627, 8.059], [10.002, 5.447, 6.817], [7.35, 3.44, 7.344], [9.315, 0.101, 2.45], [8.441, 8.572, 8.589], [4.196, 7.173, 0.256], [3.849, 5.557, 6.236], [3.777, 5.134, 3.877], [7.877, 6.816, 10.193], [8.895, 9.868, 8.824], [10.241, 7.361, 9.764], [4.609, 8.644, 0.388], [4.494, 9.42, 9.505], [8.564, 3.132, 8.139], [7.044, 2.636, 1.314], [3.568, 5.958, 7.489], [8.903, 7.471, 9.429], [7.185, 5.576, 9.835], [0.982, 2.022, 0.633], [7.507, 0.396, 7.06], [7.734, 5.164, 5.477], [4.952, 4.297, 3.651], [5.387, 10.221, 4.978], [6.936, 7.038, 2.122], [1.334, 7.929, 5.101], [1.054, 0.7, 1.018], [0.412, 6.602, 0.523], [3.124, 2.164, 6.333]], "H": [[0.611, 8.286, 4.361], [4.399, 4.631, 6.133], [3.908, 2.319, 5.592], [4.615, 3.213, 0.624], [7.092, 7.372, 7.508], [1.047, 2.458, 5.747], [0.966, 5.365, 4.795], [0.596, 8.415, 8.014], [7.855, 4.724, 9.737], [5.488, 7.26, 6.767], [9.865, 2.668, 2.088], [3.474, 4.155, 1.55], [8.003, 2.117, 1.371], [6.719, 5.982, 2.221], [6.645, 3.344, 5.379], [6.324, 7.297, 4.074], [3.108, 0.324, 2.749], [9.581, 10.07, 9.634], [8.749, 5.884, 3.561], [0.808, 4.289, 9.336], [9.875, 1.832, 9.064], [6.46, 2.699, 9.499], [1.122, 0.34, 4.159], [3.381, 9.751, 5.543], [7.828, 8.574, 1.017], [1.876, 0.158, 0.552], [6.84, 5.77, 5.406], [2.207, 8.524, 2.783], [6.399, 5.328, 0.233], [2.408, 4.488, 10.001], [8.989, 1.989, 5.314], [4.79, 6.783, 9.735], [10.212, 3.616, 3.743], [6.712, 5.697, 8.856], [5.152, 2.144, 8.107], [9.666, 5.729, 7.815], [9.657, 3.393, 0.496], [2.97, 3.144, 6.786], [7.197, 1.182, 6.399], [7.283, 3.695, 1.247], [0.655, 3.916, 1.504], [6.658, 2.613, 7.442], [5.769, 4.44, 4.338], [7.645, 8.984, 4.714], [1.476, 1.805, 8.938], [9.127, 3.958, 8.538], [3.9, 5.336, 8.312], [2.31, 9.843, 8.317], [6.834, 4.314, 7.732], [3.457, 2.388, 1.618], [5.498, 0.925, 5.357], [0.428, 0.08, 6.608], [2.097, 6.056, 1.702], [10.012, 6.101, 1.166], [0.73, 5.969, 3.184], [2.351, 7.591, 6.916], [3.327, 7.199, 2.487], [0.666, 5.905, 6.696], [4.477, 6.603, 1.144], [0.757, 7.469, 5.89], [6.941, 2.58, 3.462], [10.16, 4.374, 6.787], [3.871, 1.539, 3.718], [2.838, 2.05, 9.916], [4.117, 8.916, 8.627], [2.207, 3.948, 8.35], [1.533, 1.925, 3.588], [9.204, 8.394, 2.891], [8.868, 1.08, 2.539], [2.288, 3.853, 3.039], [8.861, 6.979, 5.756], [0.532, 9.157, 1.807], [1.824, 8.809, 5.496], [1.066, 9.11, 9.561]]}}, "structure_relaxed_by_dft": {"cubic_cell_side_angstrom": 10.313, "positions_angstrom": {"C": [[5.85, 9.24, 5.956], [7.528, 3.818, 5.938], [1.8, 6.526, 0.669], [4.826, 0.468, 9.295], [2.722, 7.031, 10.129], [3.422, 1.245, 7.375], [4.88, 9.323, 1.482], [0.076, 2.817, 1.242], [8.493, 9.164, 2.931], [4.509, 3.732, 1.333], [2.676, 7.05, 7.663], [6.441, 2.039, 0.102], [1.321, 0.633, 6.655], [2.066, 3.591, 9.566], [1.997, 2.152, 10.018], [7.331, 8.486, 7.797], [1.771, 1.21, 4.266], [0.138, 9.977, 1.873], [6.858, 9.521, 6.953], [5.836, 0.863, 2.572], [3.579, 6.31, 4.905], [5.949, 10.054, 3.546], [2.307, 0.339, 7.517], [0.895, 8.169, 8.903], [8.812, 6.059, 5.693], [2.192, 7.46, 8.846], [3.824, 9.946, 4.622], [5.367, 0.362, 1.388], [9.203, 3.968, 4.289], [2.821, 7.856, 3.221], [9.154, 1.937, 8.317], [8.635, 5.334, 4.359], [5.144, 8.872, 2.897], [3.137, 0.727, 3.782], [3.978, 8.574, 3.898], [7.215, 9.047, 3.578], [5.214, 3.447, 2.619], [5.523, 1.047, 0.121], [6.293, 2.331, 2.622], [2.186, 6.946, 4.295], [6.315, 7.86, 3.064], [4.535, 1.301, 8.146], [7.099, 7.525, 0.747], [8.651, 3.146, 5.185], [1.464, 5.705, 3.804], [4.381, 7.587, 4.955], [1.702, 1.737, 5.717], [5.229, 7.972, 5.948], [2.552, 4.793, 3.373], [8.45, 0.693, 8.069], [9.796, 5.631, 6.742], [7.528, 3.688, 7.486], [9.304, 10.234, 2.634], [8.327, 8.688, 8.744], [4.165, 7.218, 0.161], [3.808, 5.541, 6.187], [3.768, 5.133, 3.837], [7.92, 6.762, 10.203], [8.858, 9.962, 8.898], [10.224, 7.313, 9.661], [4.499, 8.694, 0.318], [4.446, 9.469, 9.418], [8.79, 3.201, 8.103], [7.159, 2.408, 1.359], [3.551, 5.954, 7.435], [8.829, 7.523, 9.484], [8.057, 5.315, 0.167], [1.044, 1.791, 0.795], [7.469, 0.471, 7.094], [7.566, 5.256, 5.431], [4.918, 4.218, 3.697], [5.323, 10.245, 4.951], [6.696, 7.021, 1.934], [1.216, 7.901, 4.996], [1.042, 0.469, 1.156], [0.414, 6.542, 0.367], [3.026, 2.259, 6.323]], "H": [[0.505, 8.231, 4.229], [4.379, 4.627, 6.078], [3.805, 2.428, 5.574], [5.211, 3.855, 0.503], [6.977, 7.47, 7.681], [0.939, 2.525, 5.744], [0.932, 5.26, 4.653], [0.526, 8.412, 7.905], [8.324, 5.116, 1.211], [5.451, 7.269, 6.736], [9.807, 2.503, 2.1], [3.913, 4.636, 1.412], [7.966, 1.666, 1.459], [6.714, 5.95, 2.111], [6.588, 3.342, 5.622], [6.094, 7.196, 3.897], [3.014, 0.385, 2.751], [9.589, 10.166, 9.671], [8.521, 5.941, 3.467], [1.137, 3.931, 9.094], [10.106, 1.791, 8.816], [6.756, 2.507, 9.496], [1.031, 0.411, 4.16], [3.295, 9.808, 5.56], [7.099, 8.598, 0.589], [1.848, 10.205, 0.696], [6.63, 5.792, 5.333], [2.097, 8.527, 2.757], [7.086, 4.835, 0.0], [2.285, 4.281, 0.063], [8.962, 2.124, 5.375], [4.815, 6.831, 9.675], [10.025, 3.703, 3.64], [8.798, 4.842, 9.848], [5.183, 2.16, 7.995], [9.369, 5.779, 7.735], [9.693, 3.056, 0.429], [2.844, 3.227, 6.798], [7.179, 1.269, 6.424], [7.64, 3.375, 1.287], [0.58, 3.762, 1.481], [6.729, 2.994, 7.745], [5.516, 4.08, 4.588], [7.321, 8.886, 4.686], [1.729, 1.543, 9.151], [9.505, 3.943, 8.423], [3.908, 5.368, 8.278], [2.293, 9.862, 8.245], [7.253, 4.662, 7.908], [3.856, 2.91, 1.047], [5.453, 0.957, 5.314], [0.365, 0.121, 6.585], [2.122, 6.063, 1.588], [10.061, 6.029, 1.046], [0.698, 5.916, 3.049], [2.225, 7.468, 6.781], [3.267, 7.258, 2.436], [0.419, 6.182, 6.734], [4.424, 6.666, 1.062], [0.623, 7.479, 5.793], [6.931, 2.483, 3.498], [10.063, 4.581, 6.624], [3.795, 1.599, 3.708], [2.991, 1.773, 10.274], [4.104, 8.958, 8.528], [2.862, 3.694, 8.827], [1.449, 2.0, 3.579], [8.86, 8.21, 2.545], [9.031, 0.92, 2.962], [2.374, 3.878, 2.815], [8.652, 7.133, 5.615], [0.318, 8.911, 1.726], [1.709, 8.796, 5.367], [0.98, 9.115, 9.458]]}}, "run_times": ["melt and quenches on learned NEPs in LAMMPS, and an anneal on PET-MAD-S 1.6, 6 runs (151 atoms): 6,826 to 8,572 s each on 4 vCPUs (AMD EPYC, Intel Xeon).", "r²SCAN+rVV10 relaxation in VASP, 6 runs (151 atoms): 453 to 2,760 s each on 16 vCPUs (AMD EPYC, Intel Xeon).", "r²SCAN response to a field in VASP, with no result, 3 runs: 342 to 4,105 s each on 16 vCPUs (AMD EPYC).", "r²SCAN+rVV10 elastic constants in VASP, 6 runs (151 atoms): 935 to 4,622 s each on 16 vCPUs (AMD EPYC).", "HSE06 levels in VASP, 4 runs (151 atoms): 79 to 460 s each on 16 vCPUs (AMD EPYC, Intel Xeon).", "r²SCAN optical spectrum in VASP, 4 runs (151 atoms): 402 to 820 s each on 16 vCPUs (AMD EPYC, Intel Xeon).", "r²SCAN response to a field in VASP (151 atoms): 1,336 s on 16 vCPUs (AMD EPYC).", "r²SCAN response to a field in VASP (again, by damped steps, as the Born charges had missed their sum rule) (151 atoms): 2,852 s on 16 vCPUs (Intel Xeon).", "r²SCAN+rVV10 force constants in VASP (151 atoms): 908 s on 16 vCPUs (AMD EPYC)."]}